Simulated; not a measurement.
{"formula": "ScMg2Au2", "space_group": "Pmmn", "property": "electric field gradients and quadrupole couplings", "method": {"name": "r²SCAN", "program": "dft", "known_error": "These runs use's own PAW data, which differ from the ground state's."}, "notes": ["The gradients are for atoms at rest. Vzz is the tensor's principal value of largest size. A coupling is the size of eQVzz/h, for the isotope's tabulated quadrupole moment Q (Stone, IAEA, INDC(NDS)-0833, 2021). A site's number counts its element's sites in the structure's order.", "Spin–orbit coupling is left out, which can move the gradients at and beside Au. In our tests it moved some heavy elements' by next to nothing, and Bi's in Bi₂Se₃ by over half."], "caution": "Some of these results are doubtful; see the notes after them.", "structure": {"origin_choice": 2, "cell": {"a": 4.584, "b": 4.615, "c": 9.845}, "sites": [["Sc", "2a", 0.25, 0.25, 0.173], ["Mg", "2a", 0.25, 0.25, 0.5079], ["Mg", "2a", 0.25, 0.25, 0.8266], ["Au", "2b", 0.25, 0.75, 0.0097], ["Au", "2b", 0.25, 0.75, 0.6643]], "relaxed_in": "r²SCAN", "starting_structure": "a calculated one from the Alexandria database"}, "values": {"sites": {"Sc": {"Vzz_1e21_V_per_m2": -1.78, "asymmetry": 0.66, "isotope": "45Sc", "quadrupole_coupling_size_MHz": 9.45, "highest_NQR_line_MHz": 1.93}, "Mg1": {"Vzz_1e21_V_per_m2": 0.71, "asymmetry": 0.84, "isotope": "25Mg", "quadrupole_coupling_size_MHz": 3.42, "highest_NQR_line_MHz": 0.928}, "Mg2": {"Vzz_1e21_V_per_m2": -0.76, "asymmetry": 0.17, "isotope": "25Mg", "quadrupole_coupling_size_MHz": 3.66, "highest_NQR_line_MHz": 1.09}, "Au1": {"Vzz_1e21_V_per_m2": -6.69, "asymmetry": 0.94, "Vzz_axis": "along c", "isotope": "197Au", "quadrupole_coupling_size_MHz": 88.5, "highest_NQR_line_MHz": 50.4}, "Au2": {"Vzz_1e21_V_per_m2": -3.94, "asymmetry": 0.69, "Vzz_axis": "along b", "isotope": "197Au", "quadrupole_coupling_size_MHz": 52.1, "highest_NQR_line_MHz": 28.0}}}, "ground_state": {"method": "r²SCAN", "program": "dft", "energy_above_hull_meV_per_atom": 84, "magnetic_order": "none"}, "notes_on_the_results": {"notes": ["At Au2, a coarser mesh of k-points changes the gradient by 8%.", "By Löwdin's projections in the DFT code, Au1's d orbitals hold 9.69 electrons, and dxy + dx²−y² − (dxz + dyz)/2 − dz² is +0.01, with z along the axis of Vzz; Au2's d orbitals hold 9.76 electrons, and dxy + dx²−y² − (dxz + dyz)/2 − dz² is −0.03, with z along the axis of Vzz. These counts move charge from anions to cations, so they compare only between sites with like neighbours, and to about 0.03 electron. A positive imbalance makes Vzz more positive, but uneven p orbitals, which aren't counted, often outweigh it.", "The gradient at Au1 and Au2 is less sure than the known error says. Those of linear gold(I) were 11 to 38% too small, and those of square-planar gold(III) up to 1.9 mm/s off, most of all where the measured one is near zero.", "At Sc, Mg1 and Mg2, a coarser mesh of k-points may change the gradient by up to a quarter, or by 0.04 × 10²¹ V/m² where it is small.", "Where the asymmetry is near 1, Vzz's sign and axis say little."]}, "run_times": {"this_property": ["r²SCAN single point with electric field gradients (10 atoms, 1,890 k-points): 2.2 min on 4 vCPUs (Intel Xeon).", "r²SCAN single point with electric field gradients on a coarser k-mesh as a check (10 atoms, 896 k-points): 47 s on 4 vCPUs (Intel Xeon).", "r²SCAN single point (10 atoms, 448 k-points): 45 s on 4 vCPUs (Intel Xeon).", "Together these used 15 vCPU-minutes."]}}